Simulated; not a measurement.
{"property": "formation energy and charge levels of a defect in a 2D semiconductor or insulator", "host": "monolayer PtSe₂ (1T)", "formula": "PtSe2", "defect": "Cu on a site of Pt beside O on a site of Se", "symbol": "Cu_Pt–O_Se", "series": ["Atoms on a site of Pt, beside O on a site of Se, in monolayer PtSe₂, with what is put in changing", "Monolayers with Cu on the site of a cation beside O on the site of an anion, with the host changing"], "method": "Plane-wave PAW DFT in our DFT code, on a free-standing monolayer that repeats only in its plane, with no symmetry and no vibrations. r²SCAN+rVV10 made 84 rough relaxations in a cell of 36 sites at one k-point, from different sites, remade bonds, random moves and net spins, and from the lowest neutral shapes among 120 relaxations in a learned potential. The search had no starts from the learned potential PET-MAD. In 3,051 other cases its starts gave a neutral form over 0.1 eV (4% of a typical gap) below the other first starts' in 1.0%, and such a form of another defect in 2.4%. That test covered only neutral states. r²SCAN+rVV10 relaxed the lowest few at each charge in the main cell of 75 sites at Γ, and HSE06, which has no dispersion here, relaxed the lowest few of those, and each charge's shape at the next. r²SCAN+rVV10 also tried HSE06's lowest. rev-vdW-DF2 relaxed only r²SCAN+rVV10's lowest, or failing that HSE06's. Each of these three functionals has its own lattice, which is held. Forces were brought under 0.025 eV/Å. The charges from −2 to +2 were tried. The screened hybrid is a single point on HSE06's structure. It is r²SCAN with a share of exact exchange that follows the sheet's calculated screening, from 6% at short range to 100% at long range. Spin–orbit coupling is only in the values that name it, which are single points with any moment along the normal. Each listed charge's lowest state in the main cell was tested by our DFT code's search for lower electronic states. A charged cell is corrected to a lone defect by our own form of the dielectric-slab correction (after Komsa and others, Phys. Rev. X 4, 031044), with r²SCAN+rVV10's static polarisabilities and the far atoms' potentials.", "lab_check_and_known_error": "This kind missed its lab check for levels, sites and ionisation energies, and passed it for the type of doping. The levels were measured by tunnelling in Mo and W dichalcogenides on substrates, while these sheets are free, and are themselves uncertain by 0.1 to 0.35 eV. With spin–orbit shifts added, HSE06's one-electron levels missed 21 measured depths by 0.30 eV on average (14% of the gap, against a mark of 10%), mostly by being shallower, and ordered 87% of clearly different pairs rightly. Its charge transition levels missed 12 by 0.29 eV (15%), the screened hybrid's by 0.27 (14%), and both ordered only 55% rightly. HSE06 had the measured type of doping in 24 of 26 cases, and the site, shape or spin in 10 of 14, some of them measured on thicker crystals, and two hosts' ionisation energies missed by 3% on average. Before doubtful measurements were set aside those were 25 of 29, 10 of 15 and, for three hosts, 6%. No formation energy was checked against a measurement. In r²SCAN+rVV10, and mostly in Mo and W dichalcogenides, a cell about twice as large moved formation energies and levels by 0.02 eV on average (under 1% of the mean energy or gap), though a shallow carrier's can move by 0.2. In that functional VASP repeated 49 formation energies to 0.02 eV on average (0.7% of their mean size), and 99 levels to under 0.01 eV (0.3% of the gap). In 59 cases from across this kind, a search with three times the starts found an HSE06 state that was over 0.1 eV lower (4% of a typical gap) at 10 of 195 charges, by up to 0.85 eV, though at none in a Mo or W dichalcogenide.", "definitions": "A defect counts as named while its guests stay near their sites and no other atom leaves its own by most of a bond. Other defects of the same atoms, such as swaps, weren't searched in full. Charge transition levels are thermodynamic, between the lowest shapes and spins found at each charge, and include the weakly screened energy of charging a sheet in vacuum. Of the band gaps, only the screened hybrid's and G₀W₀'s have that energy too, so a level just beyond another method's edge (a negative depth) can be inside a free sheet's gap. The screened hybrid's depths can be a few tenths of an eV too large, as its gap is mostly wider than G₀W₀'s and lacks spin–orbit coupling. A substrate or a dielectric would narrow the gap, and make donors and acceptors shallower. A carrier spreads over the cell if its mean weight on the outer half of the atoms is over 60% of that on all. A charge that is only such a carrier isn't counted, and a method that doesn't hold a charge has no value for its levels. A defect that is positive at mid-gap acts as a donor, and one that is negative as an acceptor, while a neutral one may still be a deep trap. There two charges are given where a level lies within 0.1 eV, and a neutral defect's spread carrier counts as given up. The screening length is 2π times the in-plane polarisability. One-electron levels are Kohn–Sham eigenvalues above that method's valence band, aligned by the far atoms with no charge correction. They're among the ten bands on either side of the last filled one, less those that spread over the cell. Without spin or spin–orbit coupling each holds two electrons. HSE06's solid reservoirs have r²SCAN+rVV10's cells, which are scaled to its own minimum unless they hold layers, chains or molecules. In a limit that is rich in one of the host's elements, the monolayer sets the other's, and no further compound is considered. A method in which the monolayer is unstable against its elements has no such limits. Heights count from the bent sheet, and nearest atoms are in Å from the defect's middle, with z along the normal. Moments are Hirshfeld's. A small v is a vacancy.", "notes": ["HSE06 suits metals poorly, so its formation energies that rest on metallic Pt are less sure, though the levels don't rest on that. In HSE06, r²SCAN+rVV10 and rev-vdW-DF2 that metal has a cohesion of about 4.9, 6.1 and 5.9 eV an atom.", "Cu_Pt–O_Se(+1) has another spin within 0.05 eV in HSE06, so its spin is undecided.", "At the charge +2, HSE06 didn't hold a further hole at the defect.", "In HSE06 the charge +1 is stable over less than 0.15 eV, which is within the method's error."], "host_values": {"lattice_constants_Å": {"HSE06": [3.692], "r²SCAN+rVV10": [3.684], "rev-vdW-DF2": [3.719]}, "bonds_in_HSE06_Å": {"Pt–Se": [2.5]}, "band_gap_eV": {"HSE06": 1.98, "screened hybrid": 2.47, "r²SCAN+rVV10": 1.57, "rev-vdW-DF2": 1.3, "r²SCAN+rVV10 with spin–orbit coupling": 1.4, "G₀W₀ from r²SCAN, on HSE06's structure": 2.35}, "valence_band_from_the_vacuum_eV": {"HSE06": -6.13, "screened hybrid": -6.44, "r²SCAN+rVV10": -5.95, "rev-vdW-DF2": -5.86, "r²SCAN+rVV10 with spin–orbit coupling": -5.75}, "static_screening_length_in_r²SCAN+rVV10_Å": 45.9, "formation_energy_eV_per_formula_unit": {"HSE06": -1.55, "r²SCAN+rVV10": -1.06, "rev-vdW-DF2": -0.88}}, "formation_energy_when_neutral_eV": {"from fcc Cu, O₂ gas, fcc Pt and solid Se (P3_121)": {"HSE06": 3.0, "r²SCAN+rVV10": 2.01, "rev-vdW-DF2": 1.76}, "on the two limits": "They are lower bounds, since a guest's own compounds with the host's elements may form first, which can raise them by several eV.", "Pt-rich, with Cu from fcc Cu and O from O₂ gas": {"HSE06": 2.23, "r²SCAN+rVV10": 1.48, "rev-vdW-DF2": 1.32}, "Se-rich, with Cu from fcc Cu and O from O₂ gas": {"HSE06": 1.45, "r²SCAN+rVV10": 0.94, "rev-vdW-DF2": 0.88}}, "energy_to_part_it_into_its_two_neutral_defects_eV": {"HSE06": 0.31, "r²SCAN+rVV10": 0.22, "rev-vdW-DF2": 0.21}, "charge_with_the_Fermi_level_at_mid_gap": {"HSE06": "0 or -1", "screened hybrid": "0 or -1", "r²SCAN+rVV10": "0", "rev-vdW-DF2": "0"}, "charges_stable_within_the_gap": {"HSE06": [1, 0, -1], "screened hybrid": [1, 0, -1]}, "charge_transition_levels": [{"transition": "(+1/0)", "from_the_vacuum_eV": {"HSE06": -6.08, "screened hybrid": -6.09, "r²SCAN+rVV10": -6.15, "rev-vdW-DF2": -6.11, "r²SCAN+rVV10 with spin–orbit coupling": -6.1}, "above_the_valence_band_eV": {"HSE06": 0.05, "screened hybrid": 0.35, "r²SCAN+rVV10": -0.2, "rev-vdW-DF2": -0.25, "r²SCAN+rVV10 with spin–orbit coupling": -0.35}, "below_the_conduction_band_eV": {"HSE06": 1.92, "screened hybrid": 2.13, "r²SCAN+rVV10": 1.77, "rev-vdW-DF2": 1.56, "r²SCAN+rVV10 with spin–orbit coupling": 1.75}}, {"transition": "(0/-1)", "from_the_vacuum_eV": {"HSE06": -5.19, "screened hybrid": -5.15, "r²SCAN+rVV10": -5.02, "rev-vdW-DF2": -5.03, "r²SCAN+rVV10 with spin–orbit coupling": -5.02}, "above_the_valence_band_eV": {"HSE06": 0.94, "screened hybrid": 1.29, "r²SCAN+rVV10": 0.93, "rev-vdW-DF2": 0.83, "r²SCAN+rVV10 with spin–orbit coupling": 0.73}, "below_the_conduction_band_eV": {"HSE06": 1.04, "screened hybrid": 1.18, "r²SCAN+rVV10": 0.64, "rev-vdW-DF2": 0.47, "r²SCAN+rVV10 with spin–orbit coupling": 0.67}}, {"transition": "(-1/-2)", "from_the_vacuum_eV": {"HSE06": -3.95, "screened hybrid": -3.85, "r²SCAN+rVV10": -3.79, "rev-vdW-DF2": -3.81, "r²SCAN+rVV10 with spin–orbit coupling": -3.79}, "above_the_valence_band_eV": {"HSE06": 2.19, "screened hybrid": 2.59, "r²SCAN+rVV10": 2.16, "rev-vdW-DF2": 2.05, "r²SCAN+rVV10 with spin–orbit coupling": 1.96}, "below_the_conduction_band_eV": {"HSE06": -0.21, "screened hybrid": -0.12, "r²SCAN+rVV10": -0.58, "rev-vdW-DF2": -0.75, "r²SCAN+rVV10 with spin–orbit coupling": -0.57}}], "agreement_of_the_methods": "HSE06, r²SCAN+rVV10 and rev-vdW-DF2 agree on the sign of the formation energy from the elements, and span 1.24 eV, or 41% of the largest. HSE06, screened hybrid, r²SCAN+rVV10 and rev-vdW-DF2 agree on its charge at mid-gap, though a level lies close to there. From the vacuum, the 4 functionals' (+1/0) levels span 0.07 eV, or 4% of HSE06's gap. From the vacuum, the 4 functionals' (0/-1) levels span 0.17 eV, or 9% of HSE06's gap. From the vacuum, the 4 functionals' (-1/-2) levels span 0.16 eV, or 8% of HSE06's gap.", "states": [{"charge": 1, "method": "HSE06", "net_spin_μB": 2, "structure": "One Cu lies on a site of Pt, with 5 Se at 2.38 (×4) and 2.84 Å. One O lies 0.46 Å inwards and 0.30 Å sideways from a site of Se, with 2 Pt at 2.08 Å. The two sites are 2.50 Å apart. The Cu and the O are 2.55 Å apart.", "largest_moments_μB": ["O 0.72", "Se 0.61", "Cu 0.07", "Se 0.07", "Se 0.07", "Pt 0.06", "Pt 0.06"], "Bader_charges_e": ["Cu +0.52", "O -0.66"], "one_electron_levels_in_the_gap_eV": {"HSE06": ["1.16: up, empty, 70% on Se, 21% on Cu, 9% on Pt", "0.71: down, empty, 77% on Se, 12% on Pt, 6% on Cu", "0.92: down, empty, 54% on O, 27% on Se, 15% on Pt", "1.24: down, empty, 70% on Se, 20% on Cu, 9% on Pt"], "r²SCAN+rVV10 with spin–orbit coupling": ["0.00: empty", "0.26: empty", "0.53: empty", "0.64: empty"]}, "charge_correction_eV": 0.72, "nearest_atoms": ["Cu 0.00 -1.20 -0.06", "O 0.00 1.20 0.81", "Pt -1.73 1.99 -0.05", "Pt 1.73 1.99 -0.05", "Se 1.73 -2.28 1.16", "Se -1.73 -2.28 1.16", "Se 1.75 -0.19 -1.30", "Se -1.75 -0.19 -1.30", "Se 0.00 -3.62 -1.54", "Se 0.00 3.14 -1.43", "Se -1.81 4.10 1.27", "Se 1.81 4.10 1.27", "Se 3.57 0.89 1.30", "Se -3.57 0.89 1.30", "Pt 3.64 -1.23 -0.04", "Pt -3.64 -1.23 -0.04", "Pt 1.82 -4.45 -0.11", "Pt -1.82 -4.45 -0.11"], "next_states_found": [{"higher_by_eV": {"HSE06": 0.01}, "net_spin_μB": 0, "structure": "One Cu lies on a site of Pt, with 5 Se at 2.38 (×4) and 2.85 Å. One O lies 0.46 Å inwards and 0.30 Å sideways from a site of Se, with 2 Pt at 2.08 Å. The two sites are 2.50 Å apart. The Cu and the O are 2.55 Å apart. Its moments are opposed (a broken-symmetry state), so this isn't a true gap between multiplets."}, {"higher_by_eV": {"HSE06": 0.38}, "net_spin_μB": 0, "structure": "One Cu lies 0.24 Å sideways from a site of Pt, with 1 O at 2.06 Å and 5 Se at 2.43 (×2), 2.46 (×2) and 2.47 Å. One O lies 0.59 Å inwards from a site of Se, with 1 Cu at 2.06 Å and 2 Pt at 2.15 Å. The two sites are 2.50 Å apart. The Cu and the O are 2.05 Å apart."}]}, {"charge": 0, "method": "HSE06", "net_spin_μB": 1, "structure": "One Cu lies 0.10 Å along the normal and 0.18 Å sideways from a site of Pt, with 1 O at 2.36 Å and 5 Se at 2.39 (×4) and 2.91 Å. One O lies 0.45 Å inwards and 0.28 Å sideways from a site of Se, with 2 Pt at 2.09 Å and 1 Cu at 2.36 Å. The two sites are 2.50 Å apart. The Cu and the O are 2.37 Å apart.", "largest_moments_μB": ["Se 0.64", "Cu 0.07", "Se 0.06", "Se 0.06"], "Bader_charges_e": ["Cu +0.57", "O -0.93"], "one_electron_levels_in_the_gap_eV": {"HSE06": ["1.28: up, empty, 70% on Se, 20% on Cu, 10% on Pt", "0.87: down, empty, 81% on Se, 11% on Pt, 7% on Cu", "1.35: down, empty, 69% on Se, 20% on Cu, 10% on Pt"], "r²SCAN+rVV10 with spin–orbit coupling": ["0.47: empty", "0.52: empty", "0.65: empty"]}, "nearest_atoms": ["Cu 0.00 -1.12 0.02", "O 0.00 1.12 0.78", "Pt -1.72 1.89 -0.12", "Pt 1.72 1.89 -0.12", "Se 1.74 -2.31 1.16", "Se -1.74 -2.31 1.16", "Se 1.76 -0.25 -1.35", "Se -1.76 -0.25 -1.35", "Se 0.00 -3.61 -1.48", "Se 0.00 3.05 -1.47", "Se -1.78 4.00 1.23", "Se 1.78 4.00 1.23", "Se 3.55 0.83 1.25", "Se -3.55 0.83 1.25", "Pt 3.64 -1.29 -0.07", "Pt -3.64 -1.29 -0.06", "Pt -1.82 -4.49 -0.09", "Pt 1.82 -4.49 -0.09"], "next_states_found": [{"higher_by_eV": {"HSE06": 0.25}, "net_spin_μB": 3, "structure": "One Cu lies 0.33 Å sideways from a site of Pt, with 1 O at 1.99 Å and 5 Se at 2.48 (×2), 2.59 (×2) and 2.68 Å. One O lies 0.62 Å inwards and 0.08 Å sideways from a site of Se, with 1 Cu at 1.99 Å and 2 Pt at 2.14 Å. The two sites are 2.50 Å apart. The Cu and the O are 1.99 Å apart."}]}, {"charge": -1, "method": "HSE06", "net_spin_μB": 0, "structure": "One Cu lies on a site of Pt, with 5 Se at 2.37 (×4) and 2.94 Å. One O lies 0.40 Å inwards and 0.38 Å sideways from a site of Se, with 2 Pt at 2.07 Å. The two sites are 2.50 Å apart. The Cu and the O are 2.64 Å apart.", "Bader_charges_e": ["Cu +0.57", "O -0.91"], "one_electron_levels_in_the_gap_eV": {"HSE06": ["0.03: filled, 73% on Se, 13% on O, 12% on Pt", "0.40: filled, 83% on Se, 12% on Pt, 5% on Cu", "1.53: empty, 67% on Se, 20% on Cu, 13% on Pt"], "r²SCAN+rVV10 with spin–orbit coupling": ["0.20 (×2): filled", "0.39 (×2): filled", "0.94 (×2): empty"]}, "charge_correction_eV": 0.76, "nearest_atoms": ["Cu 0.00 -1.24 -0.08", "O 0.00 1.24 0.83", "Pt 1.71 1.93 -0.10", "Pt -1.71 1.93 -0.10", "Se -1.72 -2.32 1.14", "Se 1.72 -2.32 1.14", "Se 1.74 -0.22 -1.33", "Se -1.74 -0.22 -1.33", "Se 0.00 -3.74 -1.61", "Se 0.00 3.08 -1.47", "Se -1.78 4.04 1.23", "Se 1.78 4.04 1.23", "Se -3.54 0.85 1.26", "Se 3.54 0.85 1.26", "Pt -3.63 -1.27 -0.06", "Pt 3.63 -1.27 -0.06", "Pt -1.82 -4.48 -0.10", "Pt 1.82 -4.48 -0.10"], "next_states_found": [{"higher_by_eV": {"HSE06": 0.12}, "net_spin_μB": 2, "structure": "One Cu lies 0.21 Å sideways from a site of Pt, with 1 O at 2.14 Å and 5 Se at 2.50 (×2), 2.56 (×2) and 2.60 Å. One O lies 0.58 Å inwards and 0.09 Å sideways from a site of Se, with 2 Pt at 2.12 Å and 1 Cu at 2.14 Å. The two sites are 2.50 Å apart. The Cu and the O are 2.14 Å apart."}, {"higher_by_eV": {"HSE06": 0.3}, "net_spin_μB": 0, "structure": "One Cu lies 0.05 Å along the normal and 0.27 Å sideways from a site of Pt, with 1 O at 1.99 Å and 4 Se at 2.36, 2.42 (×2) and 2.83 Å. From it, that site's other neighbours are 1 Se at 3.03 Å. One O lies 0.65 Å inwards and 0.06 Å sideways from a site of Se, with 1 Cu at 1.99 Å and 2 Pt at 2.13 and 2.15 Å. The two sites are 2.50 Å apart. The sheet bends by 0.2 Å across the cell. The Cu and the O are 1.99 Å apart."}]}, {"charge": -2, "method": "HSE06", "net_spin_μB": 1, "structure": "One Cu lies 0.08 Å sideways from a site of Pt, with 5 Se at 2.48 (×4) and 2.89 Å. One O lies 0.45 Å inwards and 0.34 Å sideways from a site of Se, with 2 Pt at 2.07 Å. The two sites are 2.50 Å apart. The Cu and the O are 2.55 Å apart.", "largest_moments_μB": ["Cu 0.44", "Se 0.12", "Se 0.12", "Se 0.12", "Se 0.12"], "Bader_charges_e": ["Cu +0.67", "O -0.91"], "one_electron_levels_in_the_gap_eV": {"HSE06": ["0.05: up, filled, 73% on Se, 15% on O, 11% on Pt", "0.15 (×2): up, filled, 66% on Se, 16% on O, 15% on Pt", "0.56: up, filled, 81% on Se, 12% on Pt, 7% on Cu", "0.79: up, filled, 77% on Se, 12% on Cu, 10% on Pt", "0.14: down, filled, 63% on Se, 24% on O, 10% on Pt", "0.22 (×2): down, filled, 70% on Se, 15% on Pt, 10% on O", "0.62: down, filled, 78% on Se, 11% on Pt, 9% on Cu"], "r²SCAN+rVV10 with spin–orbit coupling": ["0.10: filled", "0.13: filled", "0.31 (×2): filled", "0.60: filled", "0.73: filled", "0.86: filled"]}, "charge_correction_eV": 3.06, "nearest_atoms": ["Cu 0.00 -1.20 -0.08", "O 0.00 1.20 0.77", "Pt -1.71 1.94 -0.13", "Pt 1.71 1.94 -0.13", "Se 1.80 -2.34 1.19", "Se -1.80 -2.34 1.19", "Se 1.82 -0.18 -1.40", "Se -1.82 -0.18 -1.40", "Se 0.00 -3.69 -1.55", "Se 0.00 3.09 -1.49", "Se -1.77 4.05 1.23", "Se 1.77 4.05 1.23", "Se 3.53 0.85 1.24", "Se -3.53 0.85 1.24", "Pt 3.63 -1.26 -0.07", "Pt -3.63 -1.26 -0.07", "Pt 1.83 -4.48 -0.08", "Pt -1.83 -4.48 -0.08"], "next_states_found": [{"higher_by_eV": {"HSE06": 0.12}, "net_spin_μB": 1, "structure": "One Cu lies 0.25 Å sideways from a site of Pt, with 1 O at 2.07 Å and 5 Se at 2.45, 2.53, 2.57, 2.75 and 2.91 Å. One O lies 0.62 Å inwards and 0.09 Å sideways from a site of Se, with 1 Cu at 2.07 Å and 2 Pt at 2.12 Å. The two sites are 2.50 Å apart. The sheet bends by 0.1 Å across the cell. The Cu and the O are 2.07 Å apart."}]}], "lowest_neutral_shapes_of_the_search": [{"method": "r²SCAN+rVV10, roughly, in the small cell", "above_the_lowest_eV": 0.0, "net_spin_μB": 1, "structure": "One Cu lies 0.15 Å sideways from a site of Pt, with 1 O at 2.24 Å and 5 Se at 2.40, 2.42 (×2), 2.44 and 2.71 Å. One O lies 0.52 Å inwards and 0.12 Å sideways from a site of Se, with 2 Pt at 2.12 and 2.14 Å and 1 Cu at 2.24 Å. The two sites are 2.51 Å apart. The Cu and the O are 2.24 Å apart."}, {"method": "r²SCAN+rVV10, roughly, in the small cell", "above_the_lowest_eV": 0.93, "net_spin_μB": 1, "structure": "One Cu lies 0.26 Å along the normal and 0.28 Å sideways from a site of Pt, with 1 O at 1.92 Å and 4 Se at 2.37, 2.40, 2.45 and 2.61 Å. From it, that site's other neighbours are 1 Se at 3.10 Å. One O lies 0.24 Å from the sheet's middle plane, bridging two atoms, with 1 Se at 1.78 Å, 1 Cu at 1.92 Å and 1 Pt at 2.21 Å. A site of Se is empty, and around it Pt–Pt is 3.84 Å, against 3.68 Å in the perfect sheet. The two sites are 2.51 Å apart. The Cu and the O are 1.93 Å apart."}, {"method": "r²SCAN+rVV10, roughly, in the small cell", "above_the_lowest_eV": 1.29, "net_spin_μB": 1, "structure": "One Cu lies 0.07 Å along the normal and 0.09 Å sideways from a site of Pt, with 5 Se at 2.36, 2.38, 2.40, 2.42 and 2.67 Å. One O lies 1.11 Å sideways from a site of Se, with 1 Se at 1.84 Å and 2 Pt at 2.22 and 2.37 Å. The two sites are 2.51 Å apart. Of the host's atoms, these have drawn apart: Pt–Se from 2.51 to 3.43 Å. The Cu and the O are 3.61 Å apart."}], "run_times": ["r²SCAN+rVV10 single point in our DFT code (36 atoms): 16 s on 4 vCPUs (AMD EPYC).", "r²SCAN+rVV10 rough relaxations of the search, up to eight in turn, in our DFT code, 19 runs (36 atoms): 101 to 1,662 s each on 4 vCPUs (AMD EPYC 9755).", "relaxations with a learned potential, and not DFT (36 atoms): 3 s on one shared H100.", "r²SCAN+rVV10 single point in our DFT code, 6 runs (75 atoms): 33 to 169 s each on 16 vCPUs (AMD EPYC, AMD EPYC 9755).", "r²SCAN+rVV10 relaxation in our DFT code, 17 runs (75 atoms): 95 to 501 s each on 16 vCPUs (AMD EPYC 9755, Intel Xeon 6975P-C).", "HSE06 single point in our DFT code (75 atoms): 195 s on 16 vCPUs (AMD EPYC).", "HSE06 relaxation in our DFT code, 19 runs (75 atoms): 14 to 54 s each on one H100.", "HSE06 search for a lower electronic state in our DFT code, 4 runs (75 atoms): 36 to 49 s each on one H100.", "r²SCAN+rVV10 search for a lower electronic state in our DFT code, 7 runs (75 atoms): 344 to 1,190 s each on 16 vCPUs (AMD EPYC 9755).", "screened hybrid single point in our DFT code (75 atoms): 23 s on one H200.", "screened hybrid single point with a search for a lower electronic state in our DFT code, 4 runs (75 atoms): 61 to 100 s each on one H100.", "rev-vdW-DF2 single point in our DFT code (75 atoms): 33 s on 16 vCPUs (AMD EPYC).", "rev-vdW-DF2 relaxation with a search for a lower electronic state in our DFT code, 4 runs (75 atoms): 134 to 525 s each on 16 vCPUs (AMD EPYC 9755).", "r²SCAN+rVV10 spin–orbit single point in our DFT code (75 atoms): 12 s on one H100.", "r²SCAN+rVV10 spin–orbit single point with a search for a lower electronic state in our DFT code, 4 runs (75 atoms): 24 to 53 s each on one H100."]}